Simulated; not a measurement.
{"formula": "Ca2CoIrN2", "space_group": "Pmmm", "property": "Mössbauer parameters", "of": {"nucleus": "193Ir"}, "method": {"name": "r²SCAN", "program": "dft", "known_error": "These runs use the DFT code's usual PAW data, as the ground state did."}, "notes": ["The hyperfine field rests on the calculated magnetic order, leaves out its orbital and dipolar parts, which can be as large, and isn't given as a value. It has hardly been tested at this nucleus, and may be several times off.", "Spin–orbit coupling is left out, which can move the gradients at and beside Ir. In our tests it moved some heavy elements' by next to nothing, and Bi's in Bi₂Se₃ by over half.", "The gradients are those of the magnetic state, whose order, uneven filling of the orbitals or slight distortion can give a site a gradient or an asymmetry that the structure's symmetry forbids.", "The remaining notes are on the crystal's structure and ground state.", "r²SCAN can give a metal moments that are too large, or that the real one lacks, and can choose the wrong order."], "caution": "The crystal's structure or ground state is in some doubt; see the notes after the results.", "values": {"sites": {"Ir": {"isomer_shift_mm_per_s": 1.75, "quadrupole_splitting_mm_per_s": -8.93, "Vzz_1e21_V_per_m2": -57.9, "asymmetry": 0.03, "Vzz_axis": "along b (towards a neighbouring N)", "contact_hyperfine_field_T": null}}}, "structure": {"cell": {"a": 3.564, "b": 3.71, "c": 7.14}, "sites": [["Ca", "2q", 0, 0, 0.2455], ["Co", "1f", 0.5, 0.5, 0], ["Ir", "1h", 0.5, 0.5, 0.5], ["N", "1d", 0.5, 0, 0.5], ["N", "1e", 0, 0.5, 0]], "relaxed_in": "r²SCAN", "starting_structure": "a calculated one from the Open Quantum Materials Database"}, "ground_state": {"method": "r²SCAN", "program": "dft", "energy_above_hull_meV_per_atom": 1, "magnetic_order": "antiferromagnetic"}, "notes_on_the_results": {"notes": ["The parameters are for atoms at rest. Velocities are for the γ ray of 73 keV. The splitting has the sign of eQVzz, for the ground level's tabulated quadrupole moment Q of +751 mb (Stone, IAEA, INDC(NDS)-0833, 2021).", "At Ir the calculation gives a contact hyperfine field of zero.", "By Löwdin's projections in the DFT code, Ir's d orbitals hold 7.78 electrons, and dxy + dx²−y² − (dxz + dyz)/2 − dz² is +1.02, with z along the axis of Vzz. These counts move charge from anions to cations, so they compare only between sites with like neighbours, and to about 0.03 electron. A positive imbalance makes Vzz more positive, but uneven p orbitals, which aren't counted, often outweigh it.", "The isomer shift is against Ir metal, from the density at the nucleus by a straight line that is fitted to the measured shifts of 7 sites. So few sites make the known error itself unsure, and five of them are complex ions, which we calculated in salts of our own choice.", "The remaining notes are on the crystal's structure and ground state.", "Without a U, r²SCAN may turn an insulating nitride with moments into a metal: in our tests HSE06 opened a gap of over 0.3 eV in 12 of 40 such metals.", "Spin–orbit coupling takes the ground state's density of states at the Fermi level from 0.21 to 0.16 per eV per atom."]}, "run_times": {"this_property": ["r²SCAN single point with electric field gradients (12 atoms, 972 k-points, spin-polarised): 1.7 min on 16 vCPUs (Intel Xeon).", "r²SCAN single point with electric field gradients on a coarser k-mesh as a check (12 atoms, 512 k-points, spin-polarised): 4.2 min on 4 vCPUs (Intel Xeon).", "r²SCAN single point (12 atoms, 512 k-points, spin-polarised): 30 s on 16 vCPUs (AMD EPYC).", "Together these used 52 vCPU-minutes."]}}